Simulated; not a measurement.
{"formula": "KTlPuBr6", "space_group": "P-31c", "property": "refractive index and optical absorption", "method": {"name": "r²SCAN+rVV10 by independent particles, moved to HSE06's gap, without excitons, local fields, phonons or spin–orbit coupling", "program": "dft", "known_error": "We have no test on magnets, and in our tests on 54 other crystals with direct gaps over 1.2 eV, it missed the refractive index measured below the gap by 3% on average."}, "notes": ["Spin–orbit coupling, which is left out, splits a partly filled f shell, and may change the gap and this spectrum markedly.", "The onsets share the error of HSE06's gap. We have no test on such magnets, and in our tests on four magnetic dioxides of actinides HSE06 missed the measured gap by 0.3 eV on average.", "The remaining notes are on the crystal's structure and ground state.", "A partly filled 5f shell has several states in r²SCAN, and a calculation can end in one that is up to 0.1 eV per atom above the lowest, with another gap and another ranking of the magnetic orders.", "r²SCAN puts the filled 5f levels of plutonium too high and the empty ones too low, so the real gap may be much wider than r²SCAN's, as it was by 1.5 to 2 eV in our tests of three dioxides.", "r²SCAN+rVV10 can choose the wrong magnetic order, or give one to a crystal that really has none."], "caution": "Some of these results are doubtful; see the notes after them.", "structure": {"cell": {"a": 7.95, "c": 12.466}, "sites": [["K", "2c", "1/3", "2/3", 0.25], ["Tl", "2b", 0, 0, 0], ["Pu", "2d", "2/3", "1/3", 0.25], ["Br", "12i", 0.0465, 0.3816, 0.6242]], "relaxed_in": "r²SCAN+rVV10", "starting_structure": "a calculated one from the Alexandria database"}, "values": {"refractive_index_at_long_wavelengths": 1.96, "electronic_permittivity": 3.85, "refractive_index_at_589_nm": 2.05, "refractive_index_at_589_nm_by_polarisation": {"across c": 2.01, "along c": 2.13}, "birefringence_at_long_wavelengths": 0.061, "birefringence_at_589_nm": 0.234, "abbe_number": null, "onset_of_direct_absorption_at_1_per_μm_eV": 1.7, "onset_above_band_gap_eV": 0.21, "onset_of_direct_absorption_at_10_per_μm_eV": 3.46, "direct_absorption_at_589_nm_per_μm": 8.7, "efficiency_of_an_ideal_solar_cell_0.5_μm_thick_by_direct_absorption_percent": 24.4}, "ground_state": {"method": "r²SCAN+rVV10", "program": "dft", "energy_above_hull_meV_per_atom": 50, "magnetic_order": "ferromagnetic", "kind_of_order_is_decided_in_this_method": false}, "notes_on_the_results": {"notes": ["Every transition is moved up by 0.81 eV, which makes the least direct gap 1.62 eV, as in HSE06. The band gap in HSE06 is 1.49 eV, and without a phonon or the flip of a spin nothing is absorbed between the two.", "The transition across r²SCAN+rVV10's least direct gap, at Γ, is forbidden or nearly so: its Kane energy 2|p|²/m is under 0.01 eV. No transition at that point up to 3.0 eV higher has a mean Kane energy of 1 eV.", "Some polarisation reaches 1 per μm at 1.68 eV, and at 1.78 eV all of them do, a spread of 0.09 eV. By axis, it is first reached at 1.69 eV across c and 1.70 eV along c.", "Up to 9 eV, the mean ε₂, smoothed by 0.1 eV, has peaks of 1.2 at 2.1 eV, 1.1 at 2.5 eV, 4.0 at 6.1 eV and 4.0 at 6.9 eV.", "Light of 589 nm lies above the direct gap, so the index there is the real part of a complex one, which we haven't tested and which can change fast with the wavelength. The mean index doesn't rise from 656 nm to 486, where it is 2.05 and 1.99, so it has no Abbe number.", "Sunlight (AM1.5G) offers 29.3 mA/cm² above the band gap of 1.49 eV, of which a film 500 nm thick on a mirror, with no reflection at its front, absorbs 22.4 by direct transitions. With only the radiative loss of a perfect absorber with that gap, a film's efficiency would be 24.4%.", "In a magnet one shift for all transitions is crude, and those within an ion's own shell, which colour many such crystals, are missing. Its magnetic order, with its orbitals, has less symmetry than the given structure, and so adds to any difference between polarisations. Domains, or warmth, would average that part out. With Tl and Pu, spin–orbit coupling could lower the edge by anything from almost nothing to about 1.2 eV, and no value from this spectrum is corrected for that. If p, d or f levels of Tl and Pu form a band edge, spin–orbit coupling mixes them, which can brighten a weak or forbidden transition, though not one that parity forbids, and can shrink the spread between polarisations. r²SCAN+rVV10 misplaces the f levels of Pu, so the transitions from or to them are unreliable.", "The order of its spins splits polarisations that the given structure makes alike, so the spread of the onsets is unsure, and the birefringence may owe something to that order.", "The remaining notes are on the crystal's structure and ground state.", "The ground state's moments on plutonium are the spins alone, without the orbital moments that spin–orbit coupling brings. The real moments on plutonium, and their order, may be quite different, or they may vanish.", "The magnetic order is undecided, since the lowest states are too close to rank with confidence.", "A distortion to a lower symmetry strains the crystal by up to 1.2% and shifts atoms by up to 0.04 Å, which is averaged out in the structure that is given."]}, "run_times": {"this_property": ["HSE06 single point with band energies, 2 runs (18 atoms, 12 k-points, bands at 8 k-points, spin-polarised): 20 to 33 min each on 32 vCPUs (Intel Xeon).", "PBEsol+U single point, 2 runs (18 atoms, 4 k-points, spin-polarised): 35 s to 2.7 min each on 4 vCPUs (Intel Xeon).", "PBEsol+U single point (18 atoms, 4 k-points, spin-polarised): 1.8 min on 16 vCPUs (Intel Xeon).", "PBEsol+U search for the lowest filling of the orbitals (18 atoms, 4 k-points, spin-polarised, light settings): 8.6 min on 4 vCPUs (Intel Xeon).", "r²SCAN+rVV10 single point with independent-particle optics, 2 runs (18 atoms, 75 k-points, spin-polarised): 5.2 min (1 k-point for the optics, 56 empty bands) and 44 min (139 empty bands, k·p interpolation between the k-points) on 16 vCPUs (Intel Xeon).", "Together these used 43 vCPU-hours."]}}